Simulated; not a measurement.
{"formula": "SrSiO3", "space_group": "P-1", "property": "point defect", "of": {"defect": "interstitial Si"}, "method": {"name": "r²SCAN supercell at one k-point, searched from several starting structures in PBEsol, corrected for its size, and set against HSE06's band edges", "program": "VASP 6.6.1, with our DFT code for the band edges and the permittivity, and pydefect 0.10.1 for the correction", "known_error": "This sort of defect wasn't checked systematically, but donors' levels deeper than 0.1 eV were 0.4 eV from measured ones on average, and anion vacancies' 0.6 eV; formation energies were 0.5 eV off for Schottky and Frenkel pairs, nearly all in halides, and a like calculation of neutral oxygen vacancies was 0.8 eV off."}, "notes": ["Charges from +4 to −2 were calculated, in a supercell of 90 atoms whose images lie 11.0 Å apart. There, at one mean-value k-point, away from Γ, VASP relaxed 26 defect structures with PBEsol, and then, with r²SCAN, the best at each charge that the defect held. A relaxation stops, often at its first step in the second functional, once it is predicted to gain under 4 meV more in the first or 8 meV in the second, and that gain is counted. One that runs out of steps may have up to 50 meV left. The size correction (after Kumagai and Oba) uses a static permittivity of 7.7 to 8.3 by axis.", "The remaining notes are on the crystal's structure and ground state.", "A real form can lie above another if it is made at high pressure or temperature. DFT can also misrank two forms, as r²SCAN puts rutile above anatase, and hcp Co above bcc.", "The gap in r²SCAN is typically 20 to 30% too narrow, by our tests."], "caution": "Some of these results are doubtful; see the notes after them.", "values": {"host_band_gap_eV": 6.19, "stable_charges": [4, 2, 1, 0, -1, -2], "transition_levels": [{"charges": "+4/+2", "above_valence_band_eV": 2.63, "below_conduction_band_eV": 3.56}, {"charges": "+2/+1", "above_valence_band_eV": 4.06, "below_conduction_band_eV": 2.13}, {"charges": "+1/0", "above_valence_band_eV": 4.07, "below_conduction_band_eV": 2.12}, {"charges": "0/-1", "above_valence_band_eV": 4.39, "below_conduction_band_eV": 1.8}, {"charges": "-1/-2", "above_valence_band_eV": 5.61, "below_conduction_band_eV": 0.58}], "formation_energy_with_fermi_level_at_valence_band_top_eV": {"+4": -8.65, "+3": -5.41, "+2": -3.39, "+1": 0.67, "0": 4.74, "-1": 9.13, "-2": 14.74}, "formation_energy_with_fermi_level_in_mid_gap_eV": 2.8, "growth_for_these_energies": {"favours_the_defect": "most", "chemical_potentials_from_elements_at_0_K_eV": {"Si": 0.0}, "in_equilibrium_with": ["elemental Si"]}, "opposite_growth": {"chemical_potentials_from_elements_at_0_K_eV": {"Si": -7.27}, "in_equilibrium_with": ["O₂ gas at 1000 K and 1 bar", "solid Sr₂SiO₄ from the Materials Project"], "adds_to_formation_energy_eV": 7.27}, "unpaired_electrons": {"+4": 0, "+2": 0, "+1": 1, "0": 0, "-1": 1, "-2": 0}, "capture_of_a_carrier": {"charge_before": 1, "captures": "hole", "zero_phonon_line_eV": 4.06, "relaxation_energy_eV": 3.1, "mean_phonon_energy_meV": null, "huang_rhys_factor": null, "classical_barrier_to_nonradiative_capture_eV": null, "emission_peak_if_radiative_eV": null, "emission_width_at_300_K_eV": null}}, "structure": {"cell": {"a": 6.944, "b": 6.957, "c": 9.705, "alpha": 69.54, "beta": 83.24, "gamma": 75.49}, "sites": [["Sr", "2i", 0.0789, 0.4124, 0.3373], ["Sr", "2i", 0.2402, 0.251, 0.9976], ["Sr", "2i", 0.4127, 0.7704, 0.349], ["Si", "2i", 0.0445, 0.0179, 0.7044], ["Si", "2i", 0.2691, 0.7698, 0.9786], ["Si", "2i", 0.3849, 0.6636, 0.7071], ["O", "2i", 0.0318, 0.7413, 0.3943], ["O", "2i", 0.1335, 0.6034, 0.0554], ["O", "2i", 0.1363, 0.1009, 0.2611], ["O", "2i", 0.1373, 0.9937, 0.862], ["O", "2i", 0.2342, 0.8939, 0.622], ["O", "2i", 0.2731, 0.4756, 0.7377], ["O", "2i", 0.3822, 0.8371, 0.0824], ["O", "2i", 0.4254, 0.3718, 0.4004], ["O", "2i", 0.4403, 0.6866, 0.8612]], "relaxed_in": "r²SCAN", "starting_structure": "a calculated one from the Materials Project"}, "ground_state": {"method": "r²SCAN", "program": "our DFT code", "energy_above_hull_meV_per_atom": 16, "magnetic_order": "none"}, "notes_on_the_results": {"notes": ["Aligned by the mean electrostatic potential, HSE06's valence-band top lies 0.81 eV below r²SCAN's, and its conduction-band bottom 0.23 eV above r²SCAN's, whose gap is 5.15 eV with the supercell's settings. Unless it is said below, a deep level stays put while those edges move, so its depth changes by that edge's shift.", "The level (+4/+2) takes more than one electron at once (negative U), and there the charge +3 lies 0.61 eV higher.", "At a charge of +2, it has 3 O at 1.73 to 1.79 Å, and one Sr atom has moved 0.9 Å away from it. At a charge of +1, with one unpaired electron and 61% of the atoms' spin on one Si, it has 2 O at 1.81 to 2.10 Å. At a charge of +4, it has 4 O at 1.64 Å, and 2 Sr atoms have moved 0.8 to 1.0 Å away from it. At a charge of 0, it has 4 O at 2.24 to 2.48 Å. At a charge of −1, with one unpaired electron and 59% of the atoms' spin on one Si, it has 1 O at 1.76 Å, and one O atom has moved 1.0 Å away from it.", "At a charge of +1 the defect can capture a hole from the valence-band top, which frees 4.06 eV. The atoms then rearrange, by 32.5 amu^½ Å in mass-weighted distance, and give 3.10 eV to phonons, so the emission peaks at 0.96 eV. Of that relaxation, 0.44 eV is the correction for the cell's size, mostly for the ions' polarisation beyond it. The motion and its forces are only those within the cell. An atom moves by 1.5 Å or more, so that distance is too long if a like site lies nearer. By the forces that set off that motion, the phonons' mean energy is 33 meV, and so the Huang–Rhys factor is 95. That makes the band 0.75 eV wide at half its height in the cold, and 1.00 eV at 300 K. The two states' parabolas cross 0.07 eV up, which is the classical barrier to capture without light. Any error in HSE06's gap passes into these energies. One pair of parabolas doesn't describe so long a move, so the phonons' energy, the Huang–Rhys factor and the barrier can't be trusted. By these energies so much of what the capture frees goes to phonons that it would hardly give light, so its peak and width are only for information. The hole is taken from its band's edge, though by this method it first traps itself in this crystal, by 0.95 eV, which would lower the zero-phonon line by as much. In our tests in GaN, this method's emission peaks were 0.15 to 0.9 eV too low.", "O₂ is taken as no richer than at 1000 K and 1 bar, and all else is at 0 K. With the Fermi level less than 2.16 eV above the valence-band top its energy is below zero, so it would form until it had pushed the Fermi level back.", "The size correction reaches 4.0 eV, so the energy at a charge of +4 and +3 is less sure. The charge +1 is stable by only 0.01 eV, which is within this method's error, so it may not be stable at all. Its structure at a charge of −2 isn't described here, and may differ by bonds that are broken or made. Each charge's spin was chosen at a k-point that splits degenerate levels, and in PBEsol unless another came close there, so a higher one may be the true one. Only its likeliest places were calculated, so a lower one may have been missed. Only the nearest neighbours are listed, so longer bonds may be left out. HSE06 often makes so wide a gap too narrow, by a few tenths of an eV or, in the widest, by over 2 eV, so levels may lie further from one edge or both than is given, and one just inside the true gap may be missed. The edges' error also passes into the formation energies of charged states, and of those with a shallow or localised carrier.", "The remaining notes are on the crystal's structure and ground state.", "The crystal lies 16 meV per atom above another structure of this formula, a measured one (COD 2006166) in space group C2/c."]}, "run_times": {"this_property": ["Our DFT code, r²SCAN single point (30 atoms, 24 k-points): 8 s on 16 vCPUs (AMD EPYC).", "Our DFT code, HSE06 single point with band energies (30 atoms, 18 k-points, bands at 3 k-points): 2.3 min on 16 vCPUs (AMD EPYC).", "Our DFT code, r²SCAN single point with band energies (30 atoms, 60 k-points, bands at 4 k-points): 12 s on 16 vCPUs (AMD EPYC).", "Our DFT code, r²SCAN DFPT Γ-point phonons, permittivity and Born charges with their ground state (30 atoms, 24 k-points, further k-points of its own for the field's response): 94 s on 16 vCPUs (AMD EPYC).", "pydefect, finite-size charge corrections, 29 runs: 2 to 4 s each on 4 vCPUs, summing to 67 s.", "Its runs, timed or not, include those on the perfect crystal, and any on an element, but not those behind its hull of competing phases."]}}